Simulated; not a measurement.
{"formula": "K2CeYSe4", "space_group": "P2/m", "property": "band gap", "method": {"name": "HSE06, without phonons or spin–orbit coupling", "program": "dft", "known_error": "We have no test on such magnets, and in our tests on 44 magnetic insulators of 3d metals HSE06 missed the measured gap by 0.7 eV on average."}, "notes": ["The least direct gap is taken within one spin.", "Coordinates of k are in the reciprocal axes of the conventional cell.", "The remaining notes are on the crystal's structure and ground state.", "r²SCAN leaves the 4f electron of trivalent Ce at the Fermi level, which can make an insulator a metal. A partly filled 4f shell has several states in r²SCAN, and a calculation can end in one that is up to 0.1 eV per atom above the lowest.", "r²SCAN+rVV10 can choose the wrong magnetic order, or give one to a crystal that really has none."], "caution": "The crystal's structure or ground state is in some doubt; see the notes after the results.", "values": {"band_gap_eV": 2.81, "gap_type": "between opposite spins", "valence_top_at": "Γ", "conduction_bottom_at": "zone-boundary point k = (0.5, 0.5, −0.5)", "least_direct_gap_eV": 2.84, "least_direct_gap_at": "Γ"}, "structure": {"cell": {"a": 7.403, "b": 4.272, "c": 7.942, "beta": 108.06}, "sites": [["K", "1a", 0, 0, 0], ["K", "1e", 0.5, 0.5, 0], ["Ce", "1f", 0, 0.5, 0.5], ["Y", "1g", 0.5, 0, 0.5], ["Se", "2m", 0.2462, 0, 0.7125], ["Se", "2n", 0.2716, 0.5, 0.2909]], "relaxed_in": "r²SCAN+rVV10", "starting_structure": "a calculated one from the Alexandria database"}, "ground_state": {"method": "r²SCAN+rVV10", "program": "dft", "energy_above_hull_meV_per_atom": 6, "band_gap_eV": 0.86, "magnetic_order": "ferromagnetic", "kind_of_order_is_decided_in_this_method": false}, "notes_on_the_results": {"notes": ["The valence top is in the minority spin, and the conduction bottom in the other.", "The remaining notes are on the crystal's structure and ground state.", "The magnetic order is undecided, since the lowest states are too close to rank with confidence.", "The gap depends on the order: in r²SCAN+rVV10 and on the same k-points, another state, with opposed spins and no net moment, has a gap that is 0.07 eV wider."]}, "run_times": {"this_property": ["HSE06 single point with band energies (8 atoms, 45 k-points, bands at 7 k-points, spin-polarised): 5.1 min on 16 vCPUs (Intel Xeon)."]}}